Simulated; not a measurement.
{"formula": "MgAu12Al6", "space_group": "R-3", "property": "Bader charges", "method": {"name": "r²SCAN, with Bader's analysis of the density", "program": "our DFT code", "known_error": "In our tests on over 100 crystals, our DFT code's and VASP's mean charges of an element differed by 0.01 e in the median, and by about 0.3 e at most, in perchlorates, where our DFT code's match a calculation with all the electrons."}, "notes": ["Sites are numbered by element in the order of the structure's list, and are given only where an element's atoms differ by 0.05 e or more.", "A Bader charge is not an oxidation state: in a salt it's usually smaller, and in an alloy it also counts how the atoms share the space.", "Our own script averages the atoms' charges, and gives any maximum of the density on a bond between two like atoms of a non-metal or metalloid to those atoms.", "Electrons between the atoms, as in an electride, count as an atom's unless the density has a maximum there.", "The values leave out spin–orbit coupling."], "values": {"mean_charges_e": {"Mg": 1.65, "Au": -1.08, "Al": 1.89}, "charges_of_unlike_sites_e": {"Au1": -0.89, "Au2": -1.28}, "mean_basin_volumes_Å3": {"Mg": 6.2, "Au": 23.6, "Al": 7.1}}, "structure": {"cell": {"a": 11.925, "c": 8.085}, "sites": [["Mg", "3a", 0, 0, 0], ["Au", "18f", 0.0168, 0.1467, 0.3504], ["Au", "18f", 0.062, 0.5015, 0.6848], ["Al", "18f", 0.0194, 0.7477, 0.2724]], "relaxed_in": "r²SCAN", "starting_structure": "a calculated one from the Alexandria database"}, "ground_state": {"method": "r²SCAN", "program": "our DFT code", "energy_above_hull_meV_per_atom": 69, "magnetic_order": "none"}, "run_times": {"this_property": ["Our DFT code, r²SCAN single point with Bader charges (19 atoms, 7×7×7 k-mesh): 31 s on 16 vCPUs (Intel Xeon)."]}}